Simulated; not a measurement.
{"material": "amorphous B₀.₅Be₀.₅O₀.₉₁N₀.₂₃ on 4H-SiC", "family": "amorphous insulators on GaN and silicon carbide", "design": {"channel": "4H-SiC", "host": "B", "guest": "Be", "share": 0.5, "nitrogen": 0.2}, "what": "one periodic stack of amorphous B₀.₅Be₀.₅O₀.₉₁N₀.₂₃ and 4H-SiC(0001), with two interfaces", "formula": "Be32B32C120H24N16O68Si120", "method": "Quenched from the melt with the learned potential PET-MAD, and partly relaxed in r²SCAN with the channel's inner planes held. The barriers use this stack's line-up, HSE06 edges for the channel, and dielectric-dependent PBE0 edges for the vibrating glass. The channel is two mirrored halves, whose backs are capped with hydrogen and face each other across a gap.", "check_against_measurements": {"summary": "Barriers for holes were compared with 18 photoemission values from three groups, mostly of simple oxides on GaN. A change of insulator within one group's values was 0.63 eV off, against 1.03 eV for predicting no change, but among the metal oxides alone it was hardly better than predicting no change. Barriers for electrons failed the same check (1.6 eV off, no better than no change), and oxynitrides, the interface's own dipole and the other properties are unchecked.", "properties": {"barrier for holes": {"bar": "missed, with an error in a change of 0.63 eV, where 0.5 was allowed and predicting no change gives 1.03", "least_change_taken_as_resolved": "0.65 eV"}}, "failed": {"barrier for electrons": "an error in a change of 1.63 eV, against a bar of 0.50 and 1.60 for predicting no change"}}, "known_limit": "Against 12 measured cases on GaN and SiC, ten of this method's conduction edges were within about 0.8 eV, as often high as low. MgO's was about 3 eV too low, and that of an oxide of Al and Ti 1.5 eV too high. So a change in the barrier for electrons between insulators was no better than predicting none.", "caveats": ["By our own rule, a cell is partly crystallised if its cations' strongest Bragg peak is over half a perfect crystal's. Glassy ones have 0.15 to 0.4 of it, and some lie between.", "The hybrid's gaps of these glasses can miss those of real films by about 2 eV either way. Silica's is 9.9 eV against a measured 8.9 (Afanas'ev and Stesmans, 2000), and MgO's barriers on GaN are 2.3 eV for holes and 0.1 for electrons, against a measured 1.2 and 2.8 (Supardan and colleagues, 2019)."], "quench_ps": 13.8, "partly_crystallised": false, "strongest_bragg_peak_of_the_cations": 0.134, "barriers_ev": {"electrons": 1.991, "holes": 2.497}, "r2scan_gap_at_one_k_point_ev": 3.039, "largest_force_left_ev_angstrom": 0.062, "structure_from_learned_potential": {"lattice_angstrom": [[9.228, 5.328, 0.0], [-9.228, 5.328, 0.0], [0.0, 0.0, 45.937]], "sites_fractional": [["Si", 0.9972, 0.5143, 0.5988], ["Si", 0.1778, 0.8376, 0.5973], ["Si", 0.006, 0.0024, 0.5972], ["Si", 0.1633, 0.3327, 0.5949], ["Si", 0.3307, 0.6691, 0.6007], ["Si", 0.332, 0.1736, 0.593], ["Si", 0.5031, 0.5075, 0.593], ["Si", 0.6668, 0.8322, 0.5954], ["Si", 0.5048, 0.0078, 0.5959], ["Si", 0.6609, 0.3396, 0.5974], ["Si", 0.8335, 0.6693, 0.5947], ["Si", 0.8317, 0.1732, 0.5987], ["C", 0.1679, 0.6685, 0.5836], ["C", 0.3368, 0.0058, 0.5827], ["C", 0.1642, 0.1684, 0.5805], ["C", 0.3325, 0.5047, 0.5839], ["C", 0.4988, 0.8355, 0.5842], ["C", 0.5, 0.3392, 0.5812], ["C", 0.6698, 0.6708, 0.5805], ["C", 0.8353, 0.0043, 0.585], ["C", 0.6685, 0.1746, 0.5831], ["C", 0.8297, 0.5008, 0.5829], ["C", 0.0055, 0.8349, 0.5835], ["C", 0.9975, 0.3416, 0.585], ["Si", 0.1668, 0.6665, 0.5424], ["Si", 0.3335, 0.0002, 0.5415], ["Si", 0.1657, 0.1665, 0.5407], ["Si", 0.3327, 0.5014, 0.542], ["Si", 0.499, 0.8333, 0.5424], ["Si", 0.5005, 0.3343, 0.5408], ["Si", 0.6676, 0.6674, 0.5405], ["Si", 0.8338, 0.0012, 0.5426], ["Si", 0.6675, 0.1685, 0.542], ["Si", 0.8328, 0.4994, 0.5418], ["Si", 0.0016, 0.8336, 0.5421], ["Si", 0.9988, 0.3352, 0.5426], ["C", 0.1667, 0.5, 0.5282], ["C", 0.3333, 0.8333, 0.5282], ["C", 0.1667, 1.0, 0.5282], ["C", 0.3333, 0.3333, 0.5282], ["C", 0.5, 0.6667, 0.5282], ["C", 0.5, 0.1667, 0.5282], ["C", 0.6667, 0.5, 0.5282], ["C", 0.8333, 0.8333, 0.5282], ["C", 0.6667, 1.0, 0.5282], ["C", 0.8333, 0.3333, 0.5282], ["C", 0.0, 0.6667, 0.5282], ["C", 0.0, 0.1667, 0.5282], ["Si", 0.1667, 0.5, 0.4869], ["Si", 0.3333, 0.8333, 0.4869], ["Si", 0.1667, 1.0, 0.4869], ["Si", 0.3333, 0.3333, 0.4869], ["Si", 0.5, 0.6667, 0.4869], ["Si", 0.5, 0.1667, 0.4869], ["Si", 0.6667, 0.5, 0.4869], ["Si", 0.8333, 0.8333, 0.4869], ["Si", 0.6667, 1.0, 0.4869], ["Si", 0.8333, 0.3333, 0.4869], ["Si", 0.0, 0.6667, 0.4869], ["Si", 0.0, 0.1667, 0.4869], ["C", 0.1667, 0.6667, 0.4732], ["C", 0.3333, 0.0, 0.4732], ["C", 0.1667, 0.1667, 0.4732], ["C", 0.3333, 0.5, 0.4732], ["C", 0.5, 0.8333, 0.4732], ["C", 0.5, 0.3333, 0.4732], ["C", 0.6667, 0.6667, 0.4732], ["C", 0.8333, 0.0, 0.4732], ["C", 0.6667, 0.1667, 0.4732], ["C", 0.8333, 0.5, 0.4732], ["C", 0.0, 0.8333, 0.4732], ["C", 0.0, 0.3333, 0.4732], ["Si", 0.1667, 0.6667, 0.4321], ["Si", 0.3333, 0.0, 0.4321], ["Si", 0.1667, 0.1667, 0.4321], ["Si", 0.3333, 0.5, 0.4321], ["Si", 0.5, 0.8333, 0.4321], ["Si", 0.5, 0.3333, 0.4321], ["Si", 0.6667, 0.6667, 0.4321], ["Si", 0.8333, 0.0, 0.4321], ["Si", 0.6667, 0.1667, 0.4321], ["Si", 0.8333, 0.5, 0.4321], ["Si", 0.0, 0.8333, 0.4321], ["Si", 0.0, 0.3333, 0.4321], ["C", 1.0, 0.5, 0.4185], ["C", 0.1667, 0.8333, 0.4185], ["C", 0.0, 0.0, 0.4185], ["C", 0.1667, 0.3333, 0.4185], ["C", 0.3333, 0.6667, 0.4185], ["C", 0.3333, 0.1667, 0.4185], ["C", 0.5, 0.5, 0.4185], ["C", 0.6667, 0.8333, 0.4185], ["C", 0.5, 1.0, 0.4185], ["C", 0.6667, 0.3333, 0.4185], ["C", 0.8333, 0.6667, 0.4185], ["C", 0.8333, 0.1667, 0.4185], ["Si", 1.0, 0.5, 0.3773], ["Si", 0.1667, 0.8333, 0.3773], ["Si", 0.0, 0.0, 0.3773], ["Si", 0.1667, 0.3333, 0.3773], ["Si", 0.3333, 0.6667, 0.3773], ["Si", 0.3333, 0.1667, 0.3773], ["Si", 0.5, 0.5, 0.3773], ["Si", 0.6667, 0.8333, 0.3773], ["Si", 0.5, 1.0, 0.3773], ["Si", 0.6667, 0.3333, 0.3773], ["Si", 0.8333, 0.6667, 0.3773], ["Si", 0.8333, 0.1667, 0.3773], ["C", 0.1667, 0.6667, 0.3636], ["C", 0.3333, 0.0, 0.3636], ["C", 0.1667, 0.1667, 0.3636], ["C", 0.3333, 0.5, 0.3636], ["C", 0.5, 0.8333, 0.3636], ["C", 0.5, 0.3333, 0.3636], ["C", 0.6667, 0.6667, 0.3636], ["C", 0.8333, 0.0, 0.3636], ["C", 0.6667, 0.1667, 0.3636], ["C", 0.8333, 0.5, 0.3636], ["C", 0.0, 0.8333, 0.3636], ["C", 0.0, 0.3333, 0.3636], ["H", 0.1667, 0.6667, 0.3403], ["H", 0.3333, 0.0, 0.3403], ["H", 0.1667, 0.1667, 0.3403], ["H", 0.3333, 0.5, 0.3403], ["H", 0.5, 0.8333, 0.3403], ["H", 0.5, 0.3333, 0.3403], ["H", 0.6667, 0.6667, 0.3403], ["H", 0.8333, 0.0, 0.3403], ["H", 0.6667, 0.1667, 0.3403], ["H", 0.8333, 0.5, 0.3403], ["H", 0.0, 0.8333, 0.3403], ["H", 0.0, 0.3333, 0.3403], ["Si", 0.9967, 0.4941, 0.9984], ["Si", 0.1721, 0.8342, 0.9992], ["Si", 0.9861, 0.9917, 0.9976], ["Si", 0.1676, 0.327, 0.9998], ["Si", 0.3376, 0.6645, 1.0], ["Si", 0.3267, 0.1642, 0.0005], ["Si", 0.5, 0.4928, 0.0006], ["Si", 0.658, 0.8258, 0.0018], ["Si", 0.4962, 0.9989, 0.0014], ["Si", 0.6697, 0.3338, 0.9995], ["Si", 0.8299, 0.6615, 0.0001], ["Si", 0.8346, 0.1605, 0.0009], ["C", 0.1674, 0.6635, 0.0117], ["C", 0.3314, 0.0008, 0.0145], ["C", 0.1577, 0.158, 0.0135], ["C", 0.3335, 0.4958, 0.0133], ["C", 0.4973, 0.8323, 0.0146], ["C", 0.4991, 0.3275, 0.0138], ["C", 0.664, 0.6624, 0.0145], ["C", 0.8257, 0.9921, 0.0147], ["C", 0.6677, 0.1657, 0.0126], ["C", 0.8336, 0.499, 0.014], ["C", 0.9996, 0.8306, 0.0112], ["C", 0.0016, 0.3302, 0.0132], ["Si", 0.1665, 0.6659, 0.054], ["Si", 0.3327, 0.0004, 0.0552], ["Si", 0.1641, 0.1645, 0.0546], ["Si", 0.3332, 0.4991, 0.0547], ["Si", 0.4997, 0.8332, 0.0554], ["Si", 0.5001, 0.3323, 0.0548], ["Si", 0.6663, 0.6658, 0.0553], ["Si", 0.8323, 0.9987, 0.0552], ["Si", 0.6671, 0.167, 0.0545], ["Si", 0.8335, 0.5002, 0.0548], ["Si", 0.0002, 0.8333, 0.0539], ["Si", 0.0007, 0.3331, 0.0545], ["C", 0.1667, 0.5, 0.0684], ["C", 0.3333, 0.8333, 0.0684], ["C", 0.1667, 1.0, 0.0684], ["C", 0.3333, 0.3333, 0.0684], ["C", 0.5, 0.6667, 0.0684], ["C", 0.5, 0.1667, 0.0684], ["C", 0.6667, 0.5, 0.0684], ["C", 0.8333, 0.8333, 0.0684], ["C", 0.6667, 1.0, 0.0684], ["C", 0.8333, 0.3333, 0.0684], ["C", 0.0, 0.6667, 0.0684], ["C", 0.0, 0.1667, 0.0684], ["Si", 0.1667, 0.5, 0.1096], ["Si", 0.3333, 0.8333, 0.1096], ["Si", 0.1667, 1.0, 0.1096], ["Si", 0.3333, 0.3333, 0.1096], ["Si", 0.5, 0.6667, 0.1096], ["Si", 0.5, 0.1667, 0.1096], ["Si", 0.6667, 0.5, 0.1096], ["Si", 0.8333, 0.8333, 0.1096], ["Si", 0.6667, 1.0, 0.1096], ["Si", 0.8333, 0.3333, 0.1096], ["Si", 0.0, 0.6667, 0.1096], ["Si", 0.0, 0.1667, 0.1096], ["C", 0.1667, 0.6667, 0.1234], ["C", 0.3333, 0.0, 0.1234], ["C", 0.1667, 0.1667, 0.1234], ["C", 0.3333, 0.5, 0.1234], ["C", 0.5, 0.8333, 0.1234], ["C", 0.5, 0.3333, 0.1234], ["C", 0.6667, 0.6667, 0.1234], ["C", 0.8333, 0.0, 0.1234], ["C", 0.6667, 0.1667, 0.1234], ["C", 0.8333, 0.5, 0.1234], ["C", 0.0, 0.8333, 0.1234], ["C", 0.0, 0.3333, 0.1234], ["Si", 0.1667, 0.6667, 0.1644], ["Si", 0.3333, 0.0, 0.1644], ["Si", 0.1667, 0.1667, 0.1644], ["Si", 0.3333, 0.5, 0.1644], ["Si", 0.5, 0.8333, 0.1644], ["Si", 0.5, 0.3333, 0.1644], ["Si", 0.6667, 0.6667, 0.1644], ["Si", 0.8333, 0.0, 0.1644], ["Si", 0.6667, 0.1667, 0.1644], ["Si", 0.8333, 0.5, 0.1644], ["Si", 0.0, 0.8333, 0.1644], ["Si", 0.0, 0.3333, 0.1644], ["C", 1.0, 0.5, 0.178], ["C", 0.1667, 0.8333, 0.178], ["C", 0.0, 0.0, 0.178], ["C", 0.1667, 0.3333, 0.178], ["C", 0.3333, 0.6667, 0.178], ["C", 0.3333, 0.1667, 0.178], ["C", 0.5, 0.5, 0.178], ["C", 0.6667, 0.8333, 0.178], ["C", 0.5, 1.0, 0.178], ["C", 0.6667, 0.3333, 0.178], ["C", 0.8333, 0.6667, 0.178], ["C", 0.8333, 0.1667, 0.178], ["Si", 1.0, 0.5, 0.2192], ["Si", 0.1667, 0.8333, 0.2192], ["Si", 0.0, 0.0, 0.2192], ["Si", 0.1667, 0.3333, 0.2192], ["Si", 0.3333, 0.6667, 0.2192], ["Si", 0.3333, 0.1667, 0.2192], ["Si", 0.5, 0.5, 0.2192], ["Si", 0.6667, 0.8333, 0.2192], ["Si", 0.5, 1.0, 0.2192], ["Si", 0.6667, 0.3333, 0.2192], ["Si", 0.8333, 0.6667, 0.2192], ["Si", 0.8333, 0.1667, 0.2192], ["C", 0.1667, 0.6667, 0.233], ["C", 0.3333, 0.0, 0.233], ["C", 0.1667, 0.1667, 0.233], ["C", 0.3333, 0.5, 0.233], ["C", 0.5, 0.8333, 0.233], ["C", 0.5, 0.3333, 0.233], ["C", 0.6667, 0.6667, 0.233], ["C", 0.8333, 0.0, 0.233], ["C", 0.6667, 0.1667, 0.233], ["C", 0.8333, 0.5, 0.233], ["C", 0.0, 0.8333, 0.233], ["C", 0.0, 0.3333, 0.233], ["H", 0.1667, 0.6667, 0.2563], ["H", 0.3333, 0.0, 0.2563], ["H", 0.1667, 0.1667, 0.2563], ["H", 0.3333, 0.5, 0.2563], ["H", 0.5, 0.8333, 0.2563], ["H", 0.5, 0.3333, 0.2563], ["H", 0.6667, 0.6667, 0.2563], ["H", 0.8333, 0.0, 0.2563], ["H", 0.6667, 0.1667, 0.2563], ["H", 0.8333, 0.5, 0.2563], ["H", 0.0, 0.8333, 0.2563], ["H", 0.0, 0.3333, 0.2563], ["B", 0.2141, 0.4623, 0.8309], ["Be", 0.666, 0.4897, 0.952], ["O", 0.8009, 0.6594, 0.964], ["Be", 0.4502, 0.3601, 0.7915], ["Be", 0.6866, 0.5311, 0.8916], ["B", 0.3885, 0.2713, 0.8318], ["O", 0.2057, 0.7243, 0.8589], ["B", 0.8907, 0.225, 0.9062], ["B", 0.8865, 0.0708, 0.9477], ["O", 0.833, 0.6623, 0.6305], ["Be", 0.2452, 0.1842, 0.8969], ["B", 0.741, 0.742, 0.8587], ["O", 0.228, 0.6882, 0.7763], ["N", 0.6416, 0.8471, 0.7256], ["Be", 0.4558, 0.4063, 0.7321], ["O", 0.0927, 0.1456, 0.8804], ["Be", 0.3772, 0.986, 0.7303], ["O", 0.679, 0.7309, 0.771], ["B", 0.342, 0.9799, 0.8986], ["O", 0.2101, 0.8541, 0.9638], ["Be", 0.1136, 0.7618, 0.8407], ["O", 0.2589, 0.7817, 0.6803], ["B", 0.6671, 0.1027, 0.6925], ["B", 0.3259, 0.2494, 0.6881], ["N", 0.7835, 0.084, 0.6871], ["B", 0.1205, 0.9168, 0.7474], ["B", 0.6926, 0.5277, 0.7129], ["O", 0.5069, 0.4012, 0.8237], ["O", 0.573, 0.5458, 0.7166], ["N", 0.5318, 0.3949, 0.7624], ["O", 0.6919, 0.3597, 0.9638], ["B", 0.9769, 0.4951, 0.7218], ["Be", 0.0983, 0.6025, 0.7953], ["O", 0.8652, 0.8779, 0.6908], ["O", 0.4922, 0.6352, 0.9247], ["B", 0.2675, 0.7636, 0.6498], ["O", 0.4633, 0.8887, 0.788], ["O", 0.8448, 0.1519, 0.9655], ["B", 0.6529, 0.1312, 0.6447], ["B", 0.2724, 0.2649, 0.9505], ["Be", 0.8896, 0.5787, 0.8008], ["Be", 0.6766, 0.5717, 0.767], ["O", 0.5611, 0.0284, 0.713], ["Be", 0.4752, 0.4806, 0.929], ["O", 0.3721, 0.6355, 0.7032], ["O", 0.9912, 0.7915, 0.7541], ["B", 0.4967, 0.6979, 0.9498], ["N", 0.9307, 0.9711, 0.9612], ["N", 0.9945, 0.748, 0.6708], ["B", 0.7261, 0.8495, 0.7518], ["O", 0.1413, 0.2978, 0.6291], ["O", 0.2036, 0.142, 0.6773], ["O", 0.5272, 0.0346, 0.6317], ["O", 0.9145, 0.3644, 0.7294], ["Be", 0.6227, 0.3342, 0.6715], ["O", 0.121, 0.9242, 0.8441], ["Be", 0.8312, 0.3534, 0.7593], ["B", 0.264, 0.0796, 0.7892], ["O", 0.1921, 0.3172, 0.9642], ["B", 0.3448, 0.9194, 0.9512], ["O", 0.656, 0.7911, 0.6301], ["Be", 0.2738, 0.1209, 0.7339], ["Be", 0.5335, 0.6713, 0.7052], ["O", 0.5133, 0.4802, 0.9652], ["Be", 0.7857, 0.9387, 0.8402], ["O", 0.2527, 0.0401, 0.898], ["O", 0.6608, 0.7577, 0.8329], ["O", 0.1796, 0.3489, 0.8497], ["O", 0.9885, 0.5609, 0.6342], ["B", 0.9284, 0.8222, 0.6779], ["O", 0.7228, 0.4582, 0.6932], ["O", 0.5665, 0.093, 0.8189], ["O", 0.4736, 0.987, 0.9661], ["O", 0.9751, 0.4731, 0.964], ["Be", 0.3153, 0.733, 0.7081], ["O", 0.622, 0.479, 0.9192], ["Be", 0.978, 0.9919, 0.7774], ["O", 0.7875, 0.5881, 0.7384], ["Be", 0.2829, 0.0413, 0.8626], ["O", 0.6346, 0.1841, 0.6726], ["O", 0.4611, 0.8162, 0.8501], ["O", 0.2183, 0.84, 0.6322], ["O", 0.833, 0.2985, 0.918], ["B", 0.1454, 0.3384, 0.6576], ["N", 0.0318, 0.6381, 0.7198], ["N", 0.3228, 0.6752, 0.6386], ["N", 0.7231, 0.6046, 0.8622], ["O", 0.5509, 0.6567, 0.6714], ["B", 0.4569, 0.9995, 0.801], ["N", 0.2042, 0.942, 0.7221], ["O", 0.6274, 0.3438, 0.633], ["O", 0.1048, 0.4673, 0.8148], ["O", 0.0143, 0.2742, 0.6716], ["Be", 0.7352, 0.136, 0.8207], ["O", 0.4618, 0.3143, 0.6747], ["Be", 0.4703, 0.3387, 0.6412], ["O", 0.3753, 0.6765, 0.9649], ["O", 0.3277, 0.0032, 0.7984], ["B", 0.9603, 0.3766, 0.8034], ["O", 0.6704, 0.2611, 0.7591], ["B", 0.0787, 0.2629, 0.8699], ["B", 0.9408, 0.6719, 0.7369], ["B", 0.5824, 0.6599, 0.6438], ["B", 0.55, 0.2651, 0.7559], ["Be", 0.1815, 0.112, 0.6454], ["B", 0.0187, 0.9227, 0.8286], ["Be", 0.8381, 0.3621, 0.9475], ["O", 0.3516, 0.2069, 0.8568], ["Be", 0.7781, 0.9474, 0.7019], ["Be", 0.3599, 0.5889, 0.6694], ["N", 0.3976, 0.977, 0.8695], ["N", 0.3935, 0.8384, 0.7379], ["Be", 0.8008, 0.8058, 0.9569], ["Be", 0.5581, 0.9928, 0.8503], ["O", 0.036, 0.0065, 0.6316], ["N", 0.8004, 0.1735, 0.6364], ["O", 0.8812, 0.2349, 0.8081], ["N", 0.8838, 0.0911, 0.9171], ["B", 0.3531, 0.794, 0.7679], ["O", 0.8302, 0.88, 0.8701], ["O", 0.5198, 0.5195, 0.6294], ["Be", 0.6603, 0.529, 0.8311], ["O", 0.3147, 0.1766, 0.9646], ["Be", 0.132, 0.7964, 0.6958], ["O", 0.3166, 0.3071, 0.9219], ["O", 0.8572, 0.9665, 0.7566], ["N", 0.9229, 0.4634, 0.7853], ["O", 0.0306, 0.6858, 0.8148], ["O", 0.3117, 0.216, 0.8042], ["Be", 0.9323, 0.024, 0.8916], ["O", 0.3253, 0.2738, 0.7186], ["Be", 0.7571, 0.7573, 0.8021], ["O", 0.333, 0.197, 0.6281], ["O", 0.724, 0.0365, 0.8459], ["O", 0.4264, 0.139, 0.7466], ["O", 0.3628, 0.917, 0.9218], ["Be", 0.4802, 0.6999, 0.8349], ["B", 0.9412, 0.653, 0.6455], ["B", 0.8766, 0.1791, 0.664], ["N", 0.9163, 0.9241, 0.8124], ["B", 0.5416, 0.9024, 0.7274], ["O", 0.271, 0.4233, 0.67], ["O", 0.639, 0.7933, 0.9643], ["N", 0.1529, 0.0393, 0.7679], ["B", 0.3447, 0.8268, 0.8606], ["O", 0.7506, 0.597, 0.8018], ["O", 0.9723, 0.2842, 0.8799], ["O", 0.3544, 0.5581, 0.8259]]}, "structure_after_r2scan": {"lattice_angstrom": [[9.228, 5.328, 0.0], [-9.228, 5.328, 0.0], [0.0, 0.0, 45.937]], "sites_fractional": [["Si", 0.9982, 0.5134, 0.5989], ["Si", 0.1774, 0.8376, 0.597], ["Si", 0.0072, 0.0036, 0.5975], ["Si", 0.1677, 0.3355, 0.5962], ["Si", 0.332, 0.6702, 0.5988], ["Si", 0.3332, 0.1733, 0.5935], ["Si", 0.5041, 0.5081, 0.5946], ["Si", 0.6656, 0.8303, 0.5961], ["Si", 0.5036, 0.0062, 0.5951], ["Si", 0.6628, 0.338, 0.5975], ["Si", 0.8363, 0.6698, 0.5948], ["Si", 0.8293, 0.169, 0.5984], ["C", 0.1673, 0.6686, 0.583], ["C", 0.3365, 0.0057, 0.5825], ["C", 0.1659, 0.1705, 0.5812], ["C", 0.3347, 0.505, 0.5837], ["C", 0.5005, 0.8361, 0.5835], ["C", 0.5013, 0.3397, 0.5818], ["C", 0.6706, 0.6699, 0.5812], ["C", 0.835, 0.0022, 0.5851], ["C", 0.6683, 0.1735, 0.5827], ["C", 0.8309, 0.5004, 0.5829], ["C", 0.0063, 0.8362, 0.5835], ["C", 0.9991, 0.3401, 0.5862], ["Si", 0.1664, 0.6665, 0.5421], ["Si", 0.3334, 0.0003, 0.5415], ["Si", 0.166, 0.1671, 0.5411], ["Si", 0.3334, 0.5011, 0.5421], ["Si", 0.4998, 0.8335, 0.5421], ["Si", 0.5007, 0.3347, 0.5412], ["Si", 0.6674, 0.667, 0.5409], ["Si", 0.8337, 0.0004, 0.5427], ["Si", 0.6674, 0.1684, 0.5418], ["Si", 0.8328, 0.4992, 0.5419], ["Si", 0.0017, 0.8339, 0.5421], ["Si", 0.9994, 0.3349, 0.543], ["C", 0.1667, 0.5, 0.5282], ["C", 0.3333, 0.8333, 0.5282], ["C", 0.1667, 1.0, 0.5282], ["C", 0.3333, 0.3333, 0.5282], ["C", 0.5, 0.6667, 0.5282], ["C", 0.5, 0.1667, 0.5282], ["C", 0.6667, 0.5, 0.5282], ["C", 0.8333, 0.8333, 0.5282], ["C", 0.6667, 1.0, 0.5282], ["C", 0.8333, 0.3333, 0.5282], ["C", 0.0, 0.6667, 0.5282], ["C", 0.0, 0.1667, 0.5282], ["Si", 0.1667, 0.5, 0.4869], ["Si", 0.3333, 0.8333, 0.4869], ["Si", 0.1667, 1.0, 0.4869], ["Si", 0.3333, 0.3333, 0.4869], ["Si", 0.5, 0.6667, 0.4869], ["Si", 0.5, 0.1667, 0.4869], ["Si", 0.6667, 0.5, 0.4869], ["Si", 0.8333, 0.8333, 0.4869], ["Si", 0.6667, 1.0, 0.4869], ["Si", 0.8333, 0.3333, 0.4869], ["Si", 0.0, 0.6667, 0.4869], ["Si", 0.0, 0.1667, 0.4869], ["C", 0.1667, 0.6667, 0.4732], ["C", 0.3333, 0.0, 0.4732], ["C", 0.1667, 0.1667, 0.4732], ["C", 0.3333, 0.5, 0.4732], ["C", 0.5, 0.8333, 0.4732], ["C", 0.5, 0.3333, 0.4732], ["C", 0.6667, 0.6667, 0.4732], ["C", 0.8333, 0.0, 0.4732], ["C", 0.6667, 0.1667, 0.4732], ["C", 0.8333, 0.5, 0.4732], ["C", 0.0, 0.8333, 0.4732], ["C", 0.0, 0.3333, 0.4732], ["Si", 0.1667, 0.6667, 0.4321], ["Si", 0.3333, 0.0, 0.4321], ["Si", 0.1667, 0.1667, 0.4321], ["Si", 0.3333, 0.5, 0.4321], ["Si", 0.5, 0.8333, 0.4321], ["Si", 0.5, 0.3333, 0.4321], ["Si", 0.6667, 0.6667, 0.4321], ["Si", 0.8333, 0.0, 0.4321], ["Si", 0.6667, 0.1667, 0.4321], ["Si", 0.8333, 0.5, 0.4321], ["Si", 0.0, 0.8333, 0.4321], ["Si", 0.0, 0.3333, 0.4321], ["C", 1.0, 0.5, 0.4185], ["C", 0.1667, 0.8333, 0.4185], ["C", 0.0, 0.0, 0.4185], ["C", 0.1667, 0.3333, 0.4185], ["C", 0.3333, 0.6667, 0.4185], ["C", 0.3333, 0.1667, 0.4185], ["C", 0.5, 0.5, 0.4185], ["C", 0.6667, 0.8333, 0.4185], ["C", 0.5, 1.0, 0.4185], ["C", 0.6667, 0.3333, 0.4185], ["C", 0.8333, 0.6667, 0.4185], ["C", 0.8333, 0.1667, 0.4185], ["Si", 1.0, 0.5, 0.3773], ["Si", 0.1667, 0.8333, 0.3773], ["Si", 0.0, 0.0, 0.3773], ["Si", 0.1667, 0.3333, 0.3773], ["Si", 0.3333, 0.6667, 0.3773], ["Si", 0.3333, 0.1667, 0.3773], ["Si", 0.5, 0.5, 0.3773], ["Si", 0.6667, 0.8333, 0.3773], ["Si", 0.5, 1.0, 0.3773], ["Si", 0.6667, 0.3333, 0.3773], ["Si", 0.8333, 0.6667, 0.3773], ["Si", 0.8333, 0.1667, 0.3773], ["C", 0.1667, 0.6667, 0.3636], ["C", 0.3333, 0.0, 0.3636], ["C", 0.1667, 0.1667, 0.3636], ["C", 0.3333, 0.5, 0.3636], ["C", 0.5, 0.8333, 0.3636], ["C", 0.5, 0.3333, 0.3636], ["C", 0.6667, 0.6667, 0.3636], ["C", 0.8333, 0.0, 0.3636], ["C", 0.6667, 0.1667, 0.3636], ["C", 0.8333, 0.5, 0.3636], ["C", 0.0, 0.8333, 0.3636], ["C", 0.0, 0.3333, 0.3636], ["H", 0.1667, 0.6667, 0.3403], ["H", 0.3333, 0.0, 0.3403], ["H", 0.1667, 0.1667, 0.3403], ["H", 0.3333, 0.5, 0.3403], ["H", 0.5, 0.8333, 0.3403], ["H", 0.5, 0.3333, 0.3403], ["H", 0.6667, 0.6667, 0.3403], ["H", 0.8333, 0.0, 0.3403], ["H", 0.6667, 0.1667, 0.3403], ["H", 0.8333, 0.5, 0.3403], ["H", 0.0, 0.8333, 0.3403], ["H", 0.0, 0.3333, 0.3403], ["Si", 0.9962, 0.4926, 0.9983], ["Si", 0.1716, 0.8321, 0.9993], ["Si", 0.9863, 0.9907, 0.9976], ["Si", 0.1676, 0.3264, 0.9998], ["Si", 0.337, 0.6634, 0.9999], ["Si", 0.3268, 0.1628, 0.0007], ["Si", 0.4998, 0.492, 0.0007], ["Si", 0.6582, 0.8255, 0.0018], ["Si", 0.4962, 0.9978, 0.0015], ["Si", 0.6692, 0.3321, 0.9997], ["Si", 0.8297, 0.6604, 0.0002], ["Si", 0.8344, 0.1597, 0.001], ["C", 0.1667, 0.6617, 0.0117], ["C", 0.3312, 0.9995, 0.0145], ["C", 0.158, 0.1574, 0.0136], ["C", 0.3334, 0.4953, 0.0132], ["C", 0.4972, 0.8314, 0.0146], ["C", 0.4989, 0.3265, 0.0139], ["C", 0.6642, 0.662, 0.0145], ["C", 0.8261, 0.9918, 0.0148], ["C", 0.6673, 0.1643, 0.0127], ["C", 0.8333, 0.498, 0.014], ["C", 0.9999, 0.8294, 0.0112], ["C", 0.0016, 0.3294, 0.0132], ["Si", 0.1664, 0.6654, 0.0539], ["Si", 0.3326, 0.0003, 0.0551], ["Si", 0.164, 0.1642, 0.0545], ["Si", 0.3332, 0.4991, 0.0546], ["Si", 0.4998, 0.8331, 0.0553], ["Si", 0.5, 0.332, 0.0548], ["Si", 0.6662, 0.6657, 0.0552], ["Si", 0.8322, 0.9986, 0.0552], ["Si", 0.6668, 0.1666, 0.0546], ["Si", 0.8334, 0.5, 0.0547], ["Si", 0.0003, 0.8331, 0.0538], ["Si", 0.0009, 0.3329, 0.0544], ["C", 0.1667, 0.5, 0.0684], ["C", 0.3333, 0.8333, 0.0684], ["C", 0.1667, 1.0, 0.0684], ["C", 0.3333, 0.3333, 0.0684], ["C", 0.5, 0.6667, 0.0684], ["C", 0.5, 0.1667, 0.0684], ["C", 0.6667, 0.5, 0.0684], ["C", 0.8333, 0.8333, 0.0684], ["C", 0.6667, 1.0, 0.0684], ["C", 0.8333, 0.3333, 0.0684], ["C", 0.0, 0.6667, 0.0684], ["C", 0.0, 0.1667, 0.0684], ["Si", 0.1667, 0.5, 0.1096], ["Si", 0.3333, 0.8333, 0.1096], ["Si", 0.1667, 1.0, 0.1096], ["Si", 0.3333, 0.3333, 0.1096], ["Si", 0.5, 0.6667, 0.1096], ["Si", 0.5, 0.1667, 0.1096], ["Si", 0.6667, 0.5, 0.1096], ["Si", 0.8333, 0.8333, 0.1096], ["Si", 0.6667, 1.0, 0.1096], ["Si", 0.8333, 0.3333, 0.1096], ["Si", 0.0, 0.6667, 0.1096], ["Si", 0.0, 0.1667, 0.1096], ["C", 0.1667, 0.6667, 0.1234], ["C", 0.3333, 0.0, 0.1234], ["C", 0.1667, 0.1667, 0.1234], ["C", 0.3333, 0.5, 0.1234], ["C", 0.5, 0.8333, 0.1234], ["C", 0.5, 0.3333, 0.1234], ["C", 0.6667, 0.6667, 0.1234], ["C", 0.8333, 0.0, 0.1234], ["C", 0.6667, 0.1667, 0.1234], ["C", 0.8333, 0.5, 0.1234], ["C", 0.0, 0.8333, 0.1234], ["C", 0.0, 0.3333, 0.1234], ["Si", 0.1667, 0.6667, 0.1644], ["Si", 0.3333, 0.0, 0.1644], ["Si", 0.1667, 0.1667, 0.1644], ["Si", 0.3333, 0.5, 0.1644], ["Si", 0.5, 0.8333, 0.1644], ["Si", 0.5, 0.3333, 0.1644], ["Si", 0.6667, 0.6667, 0.1644], ["Si", 0.8333, 0.0, 0.1644], ["Si", 0.6667, 0.1667, 0.1644], ["Si", 0.8333, 0.5, 0.1644], ["Si", 0.0, 0.8333, 0.1644], ["Si", 0.0, 0.3333, 0.1644], ["C", 1.0, 0.5, 0.178], ["C", 0.1667, 0.8333, 0.178], ["C", 0.0, 0.0, 0.178], ["C", 0.1667, 0.3333, 0.178], ["C", 0.3333, 0.6667, 0.178], ["C", 0.3333, 0.1667, 0.178], ["C", 0.5, 0.5, 0.178], ["C", 0.6667, 0.8333, 0.178], ["C", 0.5, 1.0, 0.178], ["C", 0.6667, 0.3333, 0.178], ["C", 0.8333, 0.6667, 0.178], ["C", 0.8333, 0.1667, 0.178], ["Si", 1.0, 0.5, 0.2192], ["Si", 0.1667, 0.8333, 0.2192], ["Si", 0.0, 0.0, 0.2192], ["Si", 0.1667, 0.3333, 0.2192], ["Si", 0.3333, 0.6667, 0.2192], ["Si", 0.3333, 0.1667, 0.2192], ["Si", 0.5, 0.5, 0.2192], ["Si", 0.6667, 0.8333, 0.2192], ["Si", 0.5, 1.0, 0.2192], ["Si", 0.6667, 0.3333, 0.2192], ["Si", 0.8333, 0.6667, 0.2192], ["Si", 0.8333, 0.1667, 0.2192], ["C", 0.1667, 0.6667, 0.233], ["C", 0.3333, 0.0, 0.233], ["C", 0.1667, 0.1667, 0.233], ["C", 0.3333, 0.5, 0.233], ["C", 0.5, 0.8333, 0.233], ["C", 0.5, 0.3333, 0.233], ["C", 0.6667, 0.6667, 0.233], ["C", 0.8333, 0.0, 0.233], ["C", 0.6667, 0.1667, 0.233], ["C", 0.8333, 0.5, 0.233], ["C", 0.0, 0.8333, 0.233], ["C", 0.0, 0.3333, 0.233], ["H", 0.1667, 0.6667, 0.2563], ["H", 0.3333, 0.0, 0.2563], ["H", 0.1667, 0.1667, 0.2563], ["H", 0.3333, 0.5, 0.2563], ["H", 0.5, 0.8333, 0.2563], ["H", 0.5, 0.3333, 0.2563], ["H", 0.6667, 0.6667, 0.2563], ["H", 0.8333, 0.0, 0.2563], ["H", 0.6667, 0.1667, 0.2563], ["H", 0.8333, 0.5, 0.2563], ["H", 0.0, 0.8333, 0.2563], ["H", 0.0, 0.3333, 0.2563], ["B", 0.2277, 0.4529, 0.8341], ["Be", 0.6656, 0.4865, 0.9526], ["O", 0.8001, 0.6568, 0.964], ["Be", 0.4703, 0.343, 0.7927], ["Be", 0.6983, 0.5186, 0.8928], ["B", 0.4037, 0.2591, 0.833], ["O", 0.2193, 0.7124, 0.8606], ["B", 0.8897, 0.2188, 0.907], ["B", 0.8833, 0.0664, 0.9481], ["O", 0.8399, 0.6653, 0.6304], ["Be", 0.2517, 0.1754, 0.8987], ["B", 0.7529, 0.7285, 0.8609], ["O", 0.2417, 0.6671, 0.7773], ["N", 0.6669, 0.843, 0.7274], ["Be", 0.4708, 0.3906, 0.7341], ["O", 0.0951, 0.1339, 0.8829], ["Be", 0.3961, 0.968, 0.7312], ["O", 0.6963, 0.7194, 0.7726], ["B", 0.3523, 0.9699, 0.9], ["O", 0.2098, 0.8484, 0.964], ["Be", 0.1267, 0.7507, 0.8428], ["O", 0.2648, 0.7716, 0.6795], ["B", 0.6611, 0.0798, 0.6919], ["B", 0.3369, 0.2374, 0.6899], ["N", 0.7734, 0.0576, 0.685], ["B", 0.136, 0.9002, 0.7488], ["B", 0.7018, 0.5114, 0.714], ["O", 0.5242, 0.3882, 0.8249], ["O", 0.5806, 0.5296, 0.7179], ["N", 0.5516, 0.3803, 0.7636], ["O", 0.691, 0.356, 0.9639], ["B", 0.9976, 0.4825, 0.7228], ["Be", 0.1151, 0.5906, 0.7975], ["O", 0.9139, 0.9047, 0.696], ["O", 0.4937, 0.6334, 0.9249], ["B", 0.2681, 0.7632, 0.6484], ["O", 0.477, 0.8707, 0.7878], ["O", 0.8439, 0.1499, 0.9658], ["B", 0.644, 0.1199, 0.6443], ["B", 0.2738, 0.2636, 0.951], ["Be", 0.9079, 0.5702, 0.8024], ["Be", 0.6934, 0.5598, 0.7682], ["O", 0.5642, 0.0069, 0.714], ["Be", 0.4784, 0.48, 0.9292], ["O", 0.4371, 0.6731, 0.6915], ["O", 0.005, 0.7754, 0.7549], ["B", 0.4965, 0.6968, 0.9498], ["N", 0.9285, 0.967, 0.9613], ["N", 0.9961, 0.7399, 0.6722], ["B", 0.7462, 0.8407, 0.7536], ["O", 0.1755, 0.3238, 0.6312], ["O", 0.2105, 0.1499, 0.678], ["O", 0.5186, 0.0282, 0.6309], ["O", 0.9417, 0.3544, 0.732], ["Be", 0.6264, 0.3208, 0.6728], ["O", 0.1337, 0.9125, 0.8468], ["Be", 0.8518, 0.3413, 0.7609], ["B", 0.2801, 0.0602, 0.7909], ["O", 0.193, 0.3161, 0.9642], ["B", 0.3448, 0.9094, 0.9516], ["O", 0.6498, 0.7869, 0.6307], ["Be", 0.2932, 0.1034, 0.7362], ["Be", 0.5744, 0.666, 0.7003], ["O", 0.5131, 0.4777, 0.9653], ["Be", 0.7968, 0.9241, 0.8425], ["O", 0.2682, 0.0362, 0.8998], ["O", 0.6735, 0.745, 0.8348], ["O", 0.1915, 0.3423, 0.8536], ["O", 0.9889, 0.5572, 0.6344], ["B", 0.9432, 0.8244, 0.6809], ["O", 0.7279, 0.4349, 0.6953], ["O", 0.581, 0.0742, 0.8193], ["O", 0.4739, 0.9857, 0.9662], ["O", 0.9742, 0.4709, 0.964], ["Be", 0.3487, 0.7331, 0.704], ["O", 0.6227, 0.4747, 0.9197], ["Be", 0.9956, 0.9783, 0.7798], ["O", 0.7992, 0.5756, 0.739], ["Be", 0.2944, 0.0333, 0.8645], ["O", 0.6251, 0.1633, 0.6732], ["O", 0.4747, 0.8065, 0.852], ["O", 0.2151, 0.8389, 0.6322], ["O", 0.8322, 0.2948, 0.918], ["B", 0.1332, 0.3408, 0.6587], ["N", 0.042, 0.6231, 0.72], ["N", 0.3224, 0.6776, 0.6359], ["N", 0.741, 0.5936, 0.8634], ["O", 0.6617, 0.6699, 0.6729], ["B", 0.47, 0.9789, 0.8017], ["N", 0.2218, 0.9277, 0.7236], ["O", 0.6319, 0.3368, 0.6334], ["O", 0.1185, 0.457, 0.8177], ["O", 0.0027, 0.2373, 0.6687], ["Be", 0.7498, 0.1209, 0.822], ["O", 0.4686, 0.3088, 0.6752], ["Be", 0.4786, 0.3339, 0.6416], ["O", 0.3748, 0.6758, 0.9647], ["O", 0.3397, 0.9806, 0.8003], ["B", 0.9744, 0.365, 0.806], ["O", 0.6914, 0.2478, 0.7592], ["B", 0.0849, 0.2542, 0.8726], ["B", 0.9522, 0.6563, 0.7375], ["B", 0.6216, 0.6634, 0.6457], ["B", 0.5694, 0.2497, 0.7572], ["Be", 0.1851, 0.1177, 0.646], ["B", 0.0324, 0.912, 0.8312], ["Be", 0.8373, 0.3587, 0.9477], ["O", 0.3602, 0.198, 0.8581], ["Be", 0.7987, 0.9462, 0.7037], ["Be", 0.3372, 0.594, 0.6648], ["N", 0.4083, 0.9673, 0.8709], ["N", 0.4063, 0.8096, 0.7378], ["Be", 0.7983, 0.8017, 0.9565], ["Be", 0.5715, 0.9807, 0.8519], ["O", 0.0397, 0.0146, 0.6318], ["N", 0.79, 0.1612, 0.6356], ["O", 0.8975, 0.2225, 0.8102], ["N", 0.878, 0.0832, 0.9176], ["B", 0.3659, 0.7711, 0.768], ["O", 0.8388, 0.866, 0.8728], ["O", 0.525, 0.5195, 0.6316], ["Be", 0.6764, 0.5172, 0.8325], ["O", 0.3139, 0.1736, 0.9648], ["Be", 0.139, 0.78, 0.6971], ["O", 0.3189, 0.3039, 0.9222], ["O", 0.8763, 0.9574, 0.7593], ["N", 0.9373, 0.4505, 0.7877], ["O", 0.0496, 0.6779, 0.816], ["O", 0.3326, 0.1998, 0.8052], ["Be", 0.9339, 0.0133, 0.8938], ["O", 0.3427, 0.2554, 0.7206], ["Be", 0.7725, 0.7455, 0.8038], ["O", 0.337, 0.1956, 0.6287], ["O", 0.7379, 0.0246, 0.8478], ["O", 0.4441, 0.121, 0.749], ["O", 0.3615, 0.8959, 0.9225], ["Be", 0.4938, 0.6892, 0.8369], ["B", 0.9436, 0.6507, 0.6462], ["B", 0.8639, 0.1524, 0.6621], ["N", 0.9297, 0.9113, 0.8147], ["B", 0.5567, 0.8826, 0.7283], ["O", 0.2212, 0.4491, 0.6757], ["O", 0.6383, 0.7922, 0.9642], ["N", 0.1682, 0.0206, 0.77], ["B", 0.3571, 0.8165, 0.8624], ["O", 0.7679, 0.586, 0.8033], ["O", 0.9783, 0.2783, 0.8814], ["O", 0.3683, 0.5465, 0.8287]]}, "definitions": "The barrier for holes is the channel's valence edge less the insulator's, and that for electrons is the insulator's conduction edge less the channel's. By our own rule, the glass's valence edge passes over one filled level for every 20 anions, which in oxides usually puts it 0.2 to 0.7 eV under the highest, and with nitrogen can put it further. Its conduction edge passes over up to as many empty levels that are spread over fewer than ten atoms.", "run_times": ["r²SCAN and HSE06 on the channel's crystal (8 atoms): 8 s on 16 vCPUs (Intel Xeon).", "melt, quench and vibrations of the glass with PET-MAD, 6 runs (145 atoms): 2,279 to 2,402 s each on 4 vCPUs (AMD EPYC, Intel Xeon).", "r²SCAN relaxation of the glass in the DFT code, 6 runs (145 atoms): 237 to 448 s each on 16 vCPUs (Intel Xeon).", "levels of the glass in the DFT code, once with HSE06 and twice with dielectric-dependent PBE0, 6 runs (145 atoms): 210 to 900 s each on 16 vCPUs (Intel Xeon).", "melt and quench of the insulator on the channel with PET-MAD, 10 runs (316 atoms): 1,081 to 1,471 s each on 16 vCPUs (AMD EPYC, Intel Xeon).", "r²SCAN relaxation of the stack in the DFT code, 10 runs (412 atoms): 221 to 407 s each on 16 vCPUs (Intel Xeon)."]}